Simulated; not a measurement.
{"formula": "BaSrMnCu2As2O2", "space_group": "I4mm", "property": "magnetic ground state among collinear orders", "method": {"name": "r²SCAN", "program": "dft", "known_error": "On metals of V to Ni other than oxides and halides in our tests, it told rightly whether a magnet has a net moment or is an antiferromagnet in 82 of 96, made strong magnets' net moments 14% too large on average, and gave moments to 13 of 22 that have no magnetic order. Its competing phases and elements may have used any of our builds. Put on one zero, their energies agreed within 0.13 meV per atom in nine of ten, but about one magnetic run in fifty ended in another state."}, "notes": ["The moments are spins alone, and a site's is that within a sphere whose radius is about 0.4 of its atom's shortest bond.", "A label such as As1 counts that element's sites, in the structure's order.", "The polarisation is averaged over about 0.1 eV.", "Moments that are too large can reverse the polarisation's sign, as they do in iron.", "In our tests r²SCAN made most magnetic metals' net moments too large, a few by over half. A weak moment can be several times too large, and even a large one may not be real."], "caution": "Some of these results are doubtful; see the notes after them.", "values": {"magnetic_order": "ferromagnetic", "kind_of_order_is_decided_in_this_method": true, "net_moment_μB_per_formula_unit": 3.92, "magnetisation_T": 0.29, "site_moments_μB": {"Mn": 3.64, "Cu": -0.06, "As1": -0.04, "As2": -0.04, "O": 0.04}, "spin_polarisation_at_fermi_level_percent": 29, "list_of_orders": [{"order": "parallel spins", "energy_meV_per_magnetic_atom": 0}, {"order": "spins opposed in none of the Mn–Mn pairs at 4.09 Å and all at 9.73 Å", "energy_meV_per_magnetic_atom": 10.7}, {"order": "spins opposed in 1/4 of the Mn–Mn pairs at 4.09 Å and 1/4 at 9.73 Å", "energy_meV_per_magnetic_atom": 42}, {"order": "spins opposed in half of the Mn–Mn pairs at 4.09 Å and half at 9.73 Å", "energy_meV_per_magnetic_atom": 97}, {"order": "spins opposed in all of the Mn–Mn pairs at 4.09 Å and half at 9.73 Å", "energy_meV_per_magnetic_atom": 274}]}, "structure": {"cell": {"a": 4.087, "c": 18.582}, "sites": [["Ba", "2a", 0, 0, 0], ["Sr", "2a", 0, 0, 0.1901], ["Mn", "2a", 0, 0, 0.6081], ["Cu", "4b", 0, 0.5, 0.338], ["As", "2a", 0, 0, 0.4098], ["As", "2a", 0, 0, 0.7648], ["O", "4b", 0, 0.5, 0.1028]], "relaxed_in": "r²SCAN", "starting_structure": "a calculated one from the Open Quantum Materials Database"}, "ground_state": {"method": "r²SCAN", "program": "dft", "energy_above_hull_meV_per_atom": 15}, "notes_on_the_results": {"notes": ["By their coarse meshes of k-points, the list's energies can be several meV off.", "The pairs that O bridges at over 140° are Mn–O–Mn at 4.09 Å (175°).", "This is the lowest state found from five collinear starts. The list's distances and energies, per Mn, are from rougher runs with fewer k-points, on the structure relaxed from parallel spins. With the full k-points, and relaxed only where that promised a gain, the best other state lies 7.6 meV per Mn higher."]}}